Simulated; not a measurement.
{"what": "The least recoil energy that knocks HfCl off a surface, as in sputtering and in the ion step of plasma atomic layer etching", "surface": "hydroxylated monoclinic HfO₂(-111), with 2.3 terminal OH and 2.3 bridging OH per nm², then modified (OH replaced by Cl: 1 in the cell, or 0.8 per nm²)", "kick": "It's given to the group HfCl, led by its Hf, with ligands that it shared with its neighbours, along the outward normal. All its atoms get the same velocity, whereas a real collision usually hits one. Of a recoil of the Hf alone, only 83% would be the motion of the group as a whole, so its threshold could be quite different.", "series": "Other records change the material, its ending, the modifier, its coverage, the kicked atoms or the angle.", "method": "Born–Oppenheimer molecular dynamics in plane-wave PAW DFT, with r²SCAN in VASP, a cutoff of 400 eV and no dipole correction. It has Γ alone, Gaussian smearing of 0.08 eV, whose free energy it follows, and the PAW files Cl, H, Hf_pv and O.", "search": "The kicked atoms are given one common velocity, and the rest start still, at 0 K. Velocity Verlet moves them on VASP's forces, with no thermostat and a time step that keeps each move under about 0.1 Å. As bonds stretch, the electrons are solved again from spin-polarised starts, and a lower state is taken. A trial near the threshold then goes back to about where that state became the lower. The energy that it still gains is added to the outward motion of the kicked atoms and their ligands. A trial ends once the leading atom has turned back, or has come clear, with whatever it carries, by 2.5 Å more than the covalent radii's sum and at least 4 Å, or by 0.8 Å less once it's over the whole slab and pulled by under 0.2 eV/Å. One that does neither in 1.6 ps or 700 steps, or that nears the slab's next image, counts as not leaving. One that is clear counts as leaving if it has energy to spare. That is its kinetic energy along the normal, less the binding that remains and the numerical drift of the total energy, of which a hot molecule, or one with atoms that weren't kicked, is charged only its rise's share. The binding comes from the slab and the fragment calculated apart, each neutral and as it stands. Kicks are tried until one that takes it off and one that doesn't lie within 6%. That assumes that a stronger kick never does less, which can fail where the atom runs into others or can take them with it. Where that seemed likely, a weaker kick was tried too.", "limits": "This is one site and one direction, and counts only the first flight. What leaves is taken to be neutral, and the electrons stay in their lowest state that was found. Their total spin is free to change, which a real flight may be too quick for, and would then cost more. There are no vibrations, which would spread the threshold, and no spin–orbit coupling, which would lower it for a heavy open-shell atom. It isn't the ion energy at which sputtering begins, since an ion passes on only part of its energy, and that has to be turned outwards.", "check_against_measurements": "Three thresholds in r²SCAN were checked against electron-beam damage. A threshold's largest part is the energy to free an atom, which was checked by 24 elements' cohesive energies, without zero-point or spin–orbit terms. In r²SCAN those are a mean of 0.36 eV (6%) off, and the differences between elements 0.51 eV (25%), of which 94% have the right sign. The three thresholds meet the marks that were set beforehand, and those differences miss theirs, of 20%. Neither check has a surface of this sort, so it's unchecked.", "slab": "Hf₃₆ClH₁₁O₇₇, over 131 Å². The slab was cut from the bulk crystal, with 3 trilayers, of which the lowest is held. Water was split on it, at places that were sought with the learned potential PET-MAD and ranked in r²SCAN+rVV10. Its back has the same ending, which is held too. Of the surface before its modification: A terminal OH can lean over to bridge two Hf at almost no change of energy, so an adsorbate can move it. On the like face of ZrO₂ every OH is bridging. The modified layer is the lowest, in r²SCAN+rVV10 in our DFT code, of those that learned potentials proposed after 4,982 trial structures. A plasma leaves a layer that is less ordered, and often thicker. Its lattice is r²SCAN+rVV10's, from our DFT code. Its free atoms were relaxed in r²SCAN in VASP, to a largest force of 0.04 eV/Å.", "threshold_in_r²SCAN": {"eV": 20.7, "between_eV": [20.17, 21.28], "found": "as the middle of those two kicks, to within 2.7%", "the_Hf_leaves_just_above_it_as": "HfClO(OH)"}, "the_kicked_atoms": {"about": "In r²SCAN, before the kick. Bonds are judged by distance, up to 1.25 times the covalent radii's sum, but none is counted between a compound's cations, and only one for an H on a non-metal. Bader's charges scatter by about 0.1 e between like atoms.", "kicked_mass_Da": 213.9, "depth_of_the_Hf_under_the_highest_atom_Å": 1.91, "bonds_to_the_rest_Å": {"Hf–O": [1.99, 2.12, 2.16, 2.16, 2.17, 2.19], "Cl–Hf": [2.57, 3.46]}, "bonds_within_the_group_Å": {"Hf–Cl": [3.25]}, "in_the_way": "Going straight, a kicked Hf would pass 1.92 Å from O 116. They're 2.17 Å apart at rest, and their covalent radii sum to 2.41. That atom is carried off too.", "Bader_charges_e": {"the_kicked_Hf": 2.64, "the_whole_group": 1.9, "mean_of_the_atoms_that_hold_it": {"Hf": 2.62, "O": -1.31}}, "the_slab's_gap_on_these_k_points_eV": 4.82}, "frozen_removal_energy": {"about": "The energy to take the kicked atoms far away with every atom frozen, theirs and the slab's, as single points on the r²SCAN structure. The slab and the free atoms are each neutral, and each the lowest that a few starting spins led to. The other methods start from r²SCAN's electronic states, and only rVV10 has long-range dispersion. Nothing relaxes, so it's more than a desorption energy.", "eV": {"r²SCAN": 24.11, "r²SCAN+rVV10": 24.59, "PBEsol": 23.85, "RPBE": 21.18, "HSE06": 24.29}, "the_methods": "agree that it costs energy", "spread_eV": 3.4, "spread_%_of_r²SCAN's": 14.1, "moments_in_r²SCAN_μB": {"free HfCl": 1, "the slab that is left": 3.0}}, "trials_in_r²SCAN": [{"kick_eV": 17.14, "outcome": "the Hf turned back", "after_fs": 225, "steps_calculated": 151, "highest_rise_of_the_group's_centre_Å": 3.33, "drift_of_the_total_energy_%_of_the_kick": 2.3}, {"kick_eV": 19.12, "outcome": "the Hf turned back", "after_fs": 248, "steps_calculated": 168, "highest_rise_of_the_group's_centre_Å": 3.75, "drift_of_the_total_energy_%_of_the_kick": 2.4}, {"kick_eV": 20.17, "outcome": "the Hf turned back", "after_fs": 496, "steps_calculated": 340, "highest_rise_of_the_group's_centre_Å": 4.23, "drift_of_the_total_energy_%_of_the_kick": 5.9}, {"kick_eV": 21.28, "outcome": "HfClO(OH) leaves", "after_fs": 769, "steps_calculated": 545, "highest_rise_of_the_group's_centre_Å": 6.87, "binding_that_remains_eV": -0.08, "spare_eV": 0.06, "drift_of_the_total_energy_%_of_the_kick": 8.4}, {"kick_eV": 23.69, "outcome": "HfClO(OH) leaves", "after_fs": 260, "steps_calculated": 177, "highest_rise_of_the_group's_centre_Å": 5.05, "kinetic_energy_along_the_normal_eV": 0.8, "binding_that_remains_eV": 0.28, "spare_eV": 0.34, "drift_of_the_total_energy_%_of_the_kick": 2.3}, {"kick_eV": 27.87, "outcome": "HfO₂(OH) comes clear, but would fall back", "kicked_atoms_that_tore_off_the_Hf": ["Cl"], "others_that_flew_clear_and_were_taken_out": ["Cl, with 0.98 eV along the normal"], "after_fs": 395, "steps_calculated": 267, "highest_rise_of_the_group's_centre_Å": 6.4, "kinetic_energy_along_the_normal_eV": 0.48, "binding_that_remains_eV": 1.27, "spare_eV": -0.98, "gained_by_changes_of_spin_state_eV": 0.01, "drift_of_the_total_energy_%_of_the_kick": 2.5}, {"kick_eV": 29.4, "outcome": "HfO₂(OH) leaves", "kicked_atoms_that_tore_off_the_Hf": ["Cl"], "others_that_flew_clear_and_were_taken_out": ["Cl, with 1.14 eV along the normal"], "after_fs": 260, "steps_calculated": 177, "highest_rise_of_the_group's_centre_Å": 5.95, "kinetic_energy_along_the_normal_eV": 2.25, "binding_that_remains_eV": 1.8, "spare_eV": 0.28, "gained_by_changes_of_spin_state_eV": 0.01, "drift_of_the_total_energy_%_of_the_kick": 1.6}, {"kick_eV": 31.12, "outcome": "HfO₂(OH)Cl leaves, and is so stretched that it may come apart", "after_fs": 214, "steps_calculated": 144, "highest_rise_of_the_group's_centre_Å": 5.84, "kinetic_energy_along_the_normal_eV": 5.12, "binding_that_remains_eV": 2.56, "spare_eV": 2.39, "gained_by_changes_of_spin_state_eV": 0.02, "drift_of_the_total_energy_%_of_the_kick": 1.2}, {"kick_eV": 34.06, "outcome": "HfClO₂(OH) leaves", "after_fs": 166, "steps_calculated": 119, "highest_rise_of_the_group's_centre_Å": 5.64, "kinetic_energy_along_the_normal_eV": 8.17, "binding_that_remains_eV": 2.99, "spare_eV": 4.98, "gained_by_changes_of_spin_state_eV": 0.03, "drift_of_the_total_energy_%_of_the_kick": 1.1}], "the_slowest_flight_that_left": {"about": "In r²SCAN, after the kick of 21.28 eV. The rise, the kinetic energy and the pull are along the normal, for the centre of mass of the kicked atoms with any ligands that hung on them, less any that have broken away. Their moment is that within the PAW spheres, which hold only part of it.", "columns": ["fs", "rise_Å", "kinetic_energy_eV", "the_cell's_potential_energy_eV", "pull_back_eV_per_Å", "moment_μB"], "rows": [[11.8, 0.51, 19.04, 2.07, 7.14, 0.0], [25.3, 1.03, 14.99, 5.05, 7.67, 0.0], [38.8, 1.5, 11.65, 7.0, 6.55, 0.0], [56.8, 2.04, 8.46, 8.52, 5.08, 0.0], [74.8, 2.51, 6.73, 9.89, 3.45, 0.0], [97.3, 3.0, 3.73, 11.56, 7.81, 0.0], [134.8, 3.52, 1.76, 14.0, 0.37, 0.0], [181.3, 4.01, 1.04, 16.2, 3.55, 0.0], [278.02, 4.5, 0.05, 14.72, 0.52, 0.0], [374.35, 5.01, 0.24, 14.94, -0.86, 0.0], [470.28, 5.5, 0.56, 15.19, -0.9, 0.0], [571.43, 6.0, 0.2, 15.45, -0.62, 0.0], [661.61, 6.5, 0.29, 17.7, 2.86, 0.0]], "hardest_pull_eV_per_Å": 7.85, "at_a_rise_of_Å": 0.87, "as_HfClO(OH)_comes_clear": {"angle_from_the_normal_deg": 63, "kinetic_energy_of_its_sideways_motion_eV": 0.85, "kinetic_energy_of_its_rotation_and_vibration_eV": 1.58, "kinetic_energy_of_the_slab_eV": 4.22, "largest_move_of_an_atom_of_the_slab_Å": 1.6}}, "tests_of_the_method": {"The frozen removal energy in r²SCAN on a shifted 2×2 mesh": {"eV": 24.14, "difference_eV": 0.02, "difference_%": 0.1}, "The frozen removal energy in r²SCAN with harder or semicore PAW files at 600 eV": {"eV": 23.93, "difference_eV": -0.18, "difference_%": -0.8}}, "structure": {"about": "In Å, with atoms counted from 0.", "cell": [[11.87, 0.0, 0.0], [-4.945, 11.033, 0.0], [0.0, 0.0, 25.0]], "symbols": ["H", "H", "H", "O", "O", "O", "H", "H", "H", "O", "O", "O", "O", "O", "O", "O", "O", "O", "Hf", "Hf", "Hf", "O", "O", "O", "Hf", "Hf", "Hf", "Hf", "Hf", "Hf", "O", "O", "O", "Hf", "Hf", "Hf", "O", "O", "O", "O", "O", "O", "O", "O", "O", "O", "O", "O", "O", "O", "O", "O", "O", "O", "Hf", "Hf", "Hf", "Hf", "Hf", "Hf", "O", "O", "O", "Hf", "Hf", "Hf", "O", "O", "O", "Hf", "Hf", "Hf", "O", "O", "O", "O", "O", "O", "O", "O", "O", "O", "O", "O", "O", "O", "O", "O", "O", "O", "Hf", "Hf", "Hf", "O", "O", "O", "Hf", "Hf", "Hf", "Hf", "Hf", "Hf", "O", "O", "O", "Hf", "Hf", "Hf", "O", "O", "O", "O", "O", "O", "O", "O", "O", "O", "O", "H", "H", "H", "H", "Cl", "H"], "positions": [[0.148, 4.439, 2.0], [6.411, 8.122, 2.001], [5.751, 0.775, 2.004], [0.933, 4.409, 2.553], [7.196, 8.091, 2.554], [6.536, 0.742, 2.556], [1.708, 5.995, 2.787], [-3.897, 9.674, 2.787], [7.313, 2.317, 2.789], [2.221, 6.74, 3.193], [-3.384, 10.418, 3.194], [7.827, 3.063, 3.194], [-0.62, 7.793, 3.717], [10.59, 0.437, 3.717], [4.985, 4.115, 3.717], [4.84, 7.878, 3.891], [4.18, 0.523, 3.891], [-1.425, 4.201, 3.891], [9.5, 2.307, 4.263], [-1.71, 9.662, 4.263], [3.895, 5.984, 4.263], [2.403, 9.348, 4.307], [8.008, 5.67, 4.308], [1.743, 1.992, 4.309], [-1.849, 6.241, 4.467], [4.416, 9.918, 4.467], [3.756, 2.563, 4.468], [0.655, 3.841, 4.484], [6.92, 7.519, 4.484], [6.26, 0.164, 4.485], [-2.957, 8.05, 4.527], [8.253, 0.694, 4.528], [2.648, 4.372, 4.528], [1.168, 7.764, 4.787], [0.508, 0.409, 4.787], [6.774, 4.087, 4.787], [0.213, 5.793, 5.187], [6.478, 9.47, 5.187], [5.817, 2.116, 5.188], [-0.556, 2.245, 5.378], [5.71, 5.923, 5.378], [0.104, 9.6, 5.378], [2.897, 6.879, 5.728], [-2.708, 10.556, 5.728], [8.502, 3.201, 5.728], [-1.888, 6.475, 6.431], [4.381, 10.157, 6.428], [3.714, 2.799, 6.42], [6.625, 0.167, 6.793], [7.291, 7.527, 6.81], [1.018, 3.855, 6.794], [0.862, 7.662, 6.943], [6.469, 3.986, 6.948], [0.195, 0.301, 6.938], [-0.105, 5.664, 7.274], [5.498, 1.977, 7.267], [6.161, 9.336, 7.283], [5.985, 5.987, 7.595], [-0.283, 2.304, 7.549], [0.371, 9.66, 7.582], [4.215, 0.404, 7.49], [4.877, 7.769, 7.489], [-1.391, 4.09, 7.509], [-2.688, 10.864, 7.732], [2.92, 7.201, 7.735], [8.517, 3.52, 7.746], [9.639, 1.682, 7.739], [-1.58, 9.026, 7.727], [4.034, 5.356, 7.736], [-2.849, 7.466, 8.002], [8.365, 0.117, 7.977], [2.758, 3.798, 7.976], [8.02, 5.488, 8.34], [2.408, 9.178, 8.323], [1.742, 1.811, 8.304], [1.643, 5.657, 8.539], [7.239, 1.963, 8.519], [-3.97, 9.328, 8.55], [-1.083, 6.548, 8.85], [5.169, 10.234, 8.854], [4.477, 2.841, 8.819], [6.03, 6.45, 9.609], [0.403, 10.07, 9.608], [-0.229, 2.748, 9.579], [-2.309, 10.941, 9.82], [8.892, 3.562, 9.873], [3.315, 7.281, 9.822], [-3.202, 7.358, 10.085], [3.072, 11.068, 10.067], [2.406, 3.685, 10.059], [2.142, 9.103, 10.44], [7.749, 5.41, 10.469], [1.515, 1.726, 10.423], [0.203, 5.105, 11.222], [6.401, 8.813, 11.205], [5.723, 1.42, 11.16], [-3.538, 9.375, 10.738], [7.633, 2.014, 10.7], [2.116, 5.715, 10.72], [-1.041, 6.866, 10.78], [5.199, 10.587, 10.786], [4.537, 3.187, 10.742], [0.938, 7.485, 10.72], [6.491, 3.799, 10.538], [0.251, 0.147, 10.701], [-1.261, 3.48, 11.108], [-0.709, 10.813, 11.184], [4.924, 7.172, 11.182], [-1.473, 8.802, 11.179], [4.135, 5.126, 11.173], [9.699, 1.528, 11.274], [-2.277, 5.349, 11.462], [3.931, 9.109, 11.503], [3.268, 1.713, 11.506], [6.623, 6.201, 12.124], [1.032, 9.898, 12.142], [0.401, 2.522, 12.122], [9.238, 10.41, 12.419], [3.024, 6.749, 12.425], [2.576, 7.493, 12.851], [1.524, 10.468, 12.746], [0.904, 3.096, 12.714], [8.787, 11.15, 12.846], [8.007, 3.079, 13.014], [6.571, 5.569, 12.855]], "held_atoms": [0, 1, 2, 3, 4, 5, 6, 7, 8, 9, 10, 11, 12, 13, 14, 15, 16, 17, 18, 19, 20, 21, 22, 23, 24, 25, 26, 27, 28, 29, 30, 31, 32, 33, 34, 35, 36, 37, 38, 39, 40, 41, 42, 43, 44], "kicked_atoms": [105, 123], "direction_of_the_kick": [0, 0, 1], "moves_of_over_0.2_Å_by_the_end_of_the_trial_at_21.28_eV": {"O 51": [-0.03, 0.1, 0.17], "O 53": [0.01, 0.12, 0.18], "Hf 54": [-0.12, 0.07, 0.19], "Hf 58": [-0.04, 0.12, 0.16], "O 68": [-0.06, 0.1, 0.2], "O 72": [-0.08, 0.2, -0.05], "O 73": [0.05, 0.22, 0.13], "O 74": [0.15, -0.03, 0.13], "O 76": [-0.1, -0.16, 0.14], "O 78": [-0.25, -0.21, 0.2], "O 79": [0.02, 0.29, 0.06], "O 80": [0.15, 0.24, 0.27], "O 81": [-0.15, -0.08, 0.19], "O 82": [0.04, 0.1, 0.2], "O 84": [-0.2, 0.05, 0.17], "O 85": [-0.62, 0.18, 0.05], "O 88": [0.69, 1.03, 1.02], "Hf 90": [-0.23, -0.16, 0.23], "Hf 91": [-0.22, 0.14, 0.32], "Hf 92": [-0.23, -0.03, 0.05], "O 93": [-0.03, 0.27, 0.5], "O 95": [-0.3, 0.04, 0.08], "Hf 96": [0.01, -0.05, 0.25], "Hf 97": [-0.39, 0.25, -0.01], "Hf 98": [-0.29, -0.03, 0.0], "Hf 99": [-0.27, -0.17, 0.21], "Hf 101": [-0.27, 0.05, 0.25], "O 102": [-0.24, 0.04, -0.4], "O 103": [-0.2, 0.11, 0.97], "O 104": [-0.15, 0.05, 0.6], "Hf 105": [-5.09, 3.6, 6.85], "Hf 106": [-0.03, 0.0, 0.2], "Hf 107": [-0.24, 0.07, 0.08], "O 108": [-0.02, -0.09, 0.3], "O 109": [-0.39, 0.14, 0.36], "O 110": [-4.55, 7.19, 7.29], "O 111": [-0.52, 0.36, 0.39], "O 113": [-0.29, 0.21, 0.24], "O 114": [-0.19, 0.29, 0.17], "O 115": [-0.17, 0.02, 0.21], "O 116": [-7.49, 3.43, 4.43], "O 117": [0.05, -0.04, 0.32], "O 118": [-0.63, 0.49, -0.27], "H 119": [-0.42, -0.61, 0.17], "H 120": [-0.7, -1.26, 0.27], "H 121": [-8.35, 2.45, 3.0], "H 122": [0.11, 0.05, 0.2], "Cl 123": [-1.43, 2.28, 6.98], "H 124": [-0.27, 0.67, 0.34]}}, "run_times": ["r²SCAN relaxation in VASP (125 atoms): 822 s on 32 vCPUs (AMD EPYC).", "single point in VASP (r²SCAN), 12 runs (119 to 125 atoms): 206 to 1,541 s each on 32 vCPUs (AMD EPYC, Intel Xeon).", "single points of a free atom or molecule in VASP, in several spin states (r²SCAN), 8 runs (2 to 6 atoms): 184 to 1,100 s each on 16 vCPUs (AMD EPYC, Intel Xeon).", "a leg of a r²SCAN trajectory in VASP, 47 runs (125 atoms): 754 to 7,529 s each on 32 vCPUs (AMD EPYC, Intel Xeon).", "single points in VASP (r²SCAN, r²SCAN+rVV10, PBEsol, RPBE), 2 runs (123 to 125 atoms): 290 to 946 s each on 32 vCPUs (AMD EPYC, Intel Xeon).", "single points of a free atom or molecule in VASP, in several spin states (r²SCAN, r²SCAN+rVV10, PBEsol, RPBE) (2 atoms): 230 s on 16 vCPUs (Intel Xeon).", "r²SCAN single point in VASP, with Bader's charges by critic2 (125 atoms): 164 s on 32 vCPUs (AMD EPYC).", "single points in VASP (r²SCAN, HSE06), 2 runs (123 to 125 atoms): 808 to 2,851 s each on 32 vCPUs (AMD EPYC, Intel Xeon).", "single points of a free atom or molecule in VASP, in several spin states (r²SCAN, HSE06) (2 atoms): 222 s on 16 vCPUs (AMD EPYC)."]}